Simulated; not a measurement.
{"formula": "NaBaP3O9", "space_group": "P2_12_12_1", "property": "point defect", "of": {"defect": "O vacancy", "site": ["O", "4a", 0.1845, 0.6931, 0.1271]}, "method": {"name": "DD-RSH-CAM supercell at one k-point, with the atoms held where r²SCAN left them after a search in PBEsol, and corrected for its size", "program": "VASP 6.6.1, with our DFT code for the band gap and the permittivities, and pydefect 0.10.1 for the correction", "known_error": "Seven anion vacancies' levels were 0.2 eV from measured ones on average."}, "notes": ["In our tests on nine oxides of Zn, Cd or main-group metals, DD-RSH-CAM's gap was always wider than the measured one, by 0.7 eV on average. So this gap may be too wide, and levels may lie nearer one edge or both than is given.", "The remaining notes are on the crystal's structure and ground state.", "The gap in r²SCAN is typically 20 to 30% too narrow, by our tests."], "caution": "Some of these results are doubtful; see the notes after them.", "values": {"host_band_gap_eV": 10.43, "stable_charges": [2, 0], "further_charges_may_be_stable": true, "transition_levels": [{"charges": "+2/0", "above_valence_band_eV": 4.82, "below_conduction_band_eV": 5.61}]}, "structure": {"cell": {"a": 5.773, "b": 11.09, "c": 12.32}, "sites": [["Na", "4a", 0.102, 0.0245, 0.3647], ["Ba", "4a", 0.0965, 0.3925, 0.4176], ["P", "4a", 0.09, 0.2996, 0.6854], ["P", "4a", 0.1022, 0.6512, 0.6438], ["P", "4a", 0.115, 0.9121, 0.6292], ["O", "4a", 0.0106, 0.0611, 0.9275], ["O", "4a", 0.0218, 0.999, 0.5481], ["O", "4a", 0.0846, 0.1805, 0.7593], ["O", "4a", 0.0816, 0.4028, 0.7766], ["O", "4a", 0.1062, 0.7785, 0.58], ["O", "4a", 0.1224, 0.8038, 0.8846], ["O", "4a", 0.1576, 0.062, 0.1807], ["O", "4a", 0.169, 0.3741, 0.1943], ["O", "4a", 0.1845, 0.6931, 0.1271]], "relaxed_in": "r²SCAN", "starting_structure": "a measured one from the Crystallography Open Database"}, "ground_state": {"method": "r²SCAN", "program": "our DFT code", "energy_above_hull_meV_per_atom": 0, "magnetic_order": "none"}, "notes_on_the_results": {"notes": ["Charges from +2 to 0 were calculated, in a supercell of 112 atoms whose images lie 11.5 Å apart. There, at one mean-value k-point, away from Γ, VASP relaxed eight defect structures with PBEsol, and then, with r²SCAN, the best at each charge that the defect held. A relaxation stops, often at its first step in the second functional, once it is predicted to gain under 4 meV more in the first or 8 meV in the second, and that gain is counted. One that runs out of steps may have up to 50 meV left. The size correction (after Kumagai and Oba) uses a static permittivity of 5.9 to 6.4 by axis. Of three sites it is on the one that is lowest at a charge of +2, by 1.02 and 3.76 eV in PBEsol. Its other charges were started only there, and on another site its levels may differ. Of the nine sites that O has, only three were calculated.", "VASP then ran DD-RSH-CAM on three of the defect's structures and on the perfect cell, with the atoms held. Those are the states that were stable in r²SCAN or might become so, and the hybrid hasn't tested any other charge. The valence-band top is the perfect cell's highest level, moved by r²SCAN's step from its k-point to the true top, and the gap of 10.4 eV is DD-RSH-CAM's by our DFT code. DD-RSH-CAM's share of exact exchange falls from 100% at short range to 41% at long range, which is the inverse of the crystal's electronic permittivity, and is half way between at 0.3 Å.", "As the Fermi level rises through the gap, the defect's charge goes from +2 to 0. (+2/0) lies 4.82 eV above the valence-band top and 5.61 eV below the conduction-band bottom. It takes more than one electron at once (negative U), and there the charge +1 lies 0.73 eV higher. No negative state was found to be stable in the gap.", "Counting from the valence-band top, the study from r²SCAN's energies, in HSE06's gap of 7.5 eV, has (+2/0) at 2.61 eV. That puts (+2/0) 4.84 eV below HSE06's conduction-band bottom.", "At a charge of +2, one O atom nearby moves 3.0 Å, into the empty site (so that the vacancy is then on that atom's site), and then has 1 P at 1.47 Å. At a charge of 0, its nearest P (at first 1.49 Å away) moves about 0.2 Å inwards.", "At a charge of +2, DD-RSH-CAM leaves a force of 1.9 eV/Å, net of any in the perfect cell, on an atom, so that state might gain up to some tenths of an eV by relaxing.", "No run was made at a negative charge, since the search stops where PBEsol shows no level of the defect's own for more electrons, so such a state isn't ruled out.", "At a charge of +2 the vacancy has moved from the site that is named to a neighbouring one, which may be of another kind. Only the nearest neighbours are listed, so longer bonds may be left out."]}, "run_times": {"this_property": ["Our DFT code, r²SCAN DFPT permittivity and Born charges with their ground state (56 atoms, 12 k-points, further k-points of its own for the field's response): 87 s on 16 vCPUs (Intel Xeon).", "Our DFT code, RPA@r²SCAN dielectric matrix at one q-point with its ground state (56 atoms, 2 k-points, 3,290 empty bands, 100 eV screening cutoff): 4.0 min on 16 vCPUs (AMD EPYC).", "Our DFT code, DD-RSH-CAM single point (56 atoms, 8 k-points): 3.7 min on 32 vCPUs (Intel Xeon).", "Our DFT code, DD-RSH-CAM's screened stand-in single point with band energies (56 atoms, 8 k-points, bands at 2 k-points): 7.8 min on 32 vCPUs (Intel Xeon).", "Our DFT code, r²SCAN single point (56 atoms, 12 k-points): 51 s on 4 vCPUs (AMD EPYC).", "Our DFT code, HSE06 single point with band energies (56 atoms, 8 k-points, bands at 2 k-points): 4.3 min on 32 vCPUs (AMD EPYC).", "Our DFT code, r²SCAN single point with band energies (56 atoms, 45 k-points, bands at 4 k-points): 24 s on 16 vCPUs (AMD EPYC).", "Our DFT code, r²SCAN DFPT Γ-point phonons, permittivity and Born charges with their ground state (56 atoms, 12 k-points, further k-points of its own for the field's response): 4.7 min on 16 vCPUs (AMD EPYC).", "pydefect, finite-size charge corrections, 10 runs: 2 to 4 s each on 4 vCPUs (AMD EPYC), summing to 28 s.", "Its runs, timed or not, include those on the perfect crystal, and the semilocal search for the defect's structures."]}}